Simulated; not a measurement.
{"formula": "Bi2MgRuO6", "space_group": "P2_1/c", "property": "Mössbauer parameters", "of": {"nucleus": "99Ru"}, "method": {"name": "r²SCAN", "program": "dft", "known_error": "In our tests its isomer shifts missed 11 measured ones by 0.06 mm/s on average, of a range of 1.9."}, "notes": ["The parameters are for atoms at rest. Velocities are for the γ ray of 89.4 keV. The coupling is eQVzz, for the excited level's tabulated quadrupole moment Q of +231 mb (Stone, IAEA, INDC(NDS)-0833, 2021).", "The hyperfine field rests on the calculated magnetic order, leaves out its orbital and dipolar parts, which can be as large, and isn't given as a value. In our tests on two oxides, with parallel spins, it was 0.9 and 2.9 times the measured one.", "The isomer shift is against Ru metal, from the density at the nucleus by a straight line that is fitted to the measured shifts of 11 sites. Four of those are complex ions, which we calculated in salts of our own choice. We haven't compared this nucleus's calculated couplings with measured ones.", "Spin–orbit coupling is left out, which can move the gradients at and beside Bi. In our tests it moved some heavy elements' by next to nothing, and Bi's in Bi₂Se₃ by over half.", "The gradients are those of the magnetic state, whose order, uneven filling of the orbitals or slight distortion can give a site a gradient or an asymmetry that the structure's symmetry forbids.", "The gradient at Ru depends on how its open d shell is filled, which spin–orbit coupling, left out here, can change. In our tests on four salts of Fe with nearly degenerate d orbitals, the splittings were mostly 1.6 to 3 times too large.", "The remaining notes are on the crystal's structure and ground state.", "The magnetic orders were compared without spin–orbit coupling, which is strong on Ru, and can change which is lowest.", "r²SCAN can choose the wrong magnetic order, or give one to a crystal that really has none."], "caution": "The crystal's structure or ground state is in some doubt; see the notes after the results.", "structure": {"cell": {"a": 5.468, "b": 5.739, "c": 9.504, "beta": 123.51}, "sites": [["Bi", "4e", 0.2276, 0.0661, 0.7281], ["Mg", "2a", 0, 0, 0], ["Ru", "2d", 0.5, 0, 0.5], ["O", "4e", 0.1582, 0.0337, 0.2541], ["O", "4e", 0.1995, 0.6807, 0.0216], ["O", "4e", 0.3568, 0.223, 0.0517]], "relaxed_in": "r²SCAN", "starting_structure": "a calculated one from the Alexandria database"}, "values": {"sites": {"Ru": {"isomer_shift_mm_per_s": -0.28, "quadrupole_coupling_mm_per_s": 0.72, "Vzz_1e21_V_per_m2": 9.26, "asymmetry": 0.16, "Vzz_axis": "towards a neighbouring O", "contact_hyperfine_field_T": null}}}, "ground_state": {"method": "r²SCAN", "program": "dft", "energy_above_hull_meV_per_atom": 24, "magnetic_order": "antiferromagnetic"}, "notes_on_the_results": {"notes": ["At Ru the calculation gives a contact hyperfine field of size 33.7 T.", "By Löwdin's projections, Ru's d orbitals hold 6.24 electrons, and dxy + dx²−y² − (dxz + dyz)/2 − dz² is +0.55, with z along the axis of Vzz. These counts move charge from anions to cations, so they compare only between sites with like neighbours, and to about 0.03 electron. A positive imbalance makes Vzz more positive, but uneven p orbitals, which aren't counted, often outweigh it.", "The remaining notes are on the crystal's structure and ground state.", "One compound that might be among its lowest competing phases, Bi₁₅Ru₁₆O₅₅ (from the Materials Project, space group Cm, with 172 atoms in its primitive cell), went uncalculated, so the energy above the hull may be too low.", "The ground state's band edges weren't searched for again with spin–orbit coupling, so its gap with that may be too wide.", "Without a U, the gap in r²SCAN of a compound with moments on an open d shell can be several times too narrow."]}, "run_times": {"this_property": ["r²SCAN single point with electric field gradients (40 atoms, 80 k-points, spin-polarised): 45 s on 16 vCPUs (AMD EPYC).", "r²SCAN single point (40 atoms, 80 k-points, spin-polarised): 55 s on 16 vCPUs (AMD EPYC).", "Together these used 27 vCPU-minutes."]}}